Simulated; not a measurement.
{"formula": "ZnInGaTe4", "space_group": "I-4", "property": "relaxed structure and formation energy", "method": {"name": "r²SCAN+rVV10", "program": "dft", "known_error": "On compounds with a large volume per atom in our tests, it missed measured formation enthalpies by 0.06 eV per atom and volumes by 1.7% on average. Its competing phases and elements may have used one too. Put on one zero, their energies agreed within 0.13 meV per atom in nine of ten, but about one magnetic run in fifty ended in another state."}, "notes": ["A learned potential took the relaxation's first steps, and DFT finished it. No distortion of lower symmetry was looked for, except any that an order of spins or orbitals brings, so the crystal may be unstable against one.", "The values with spin–orbit coupling rest on a further run, with no atom moved. All the others leave it out.", "The hull is built from a list of measured and predicted phases of these elements, in the same method. Most of those were relaxed by a learned potential and then loosely by DFT, which in a few left the potential's cell as it was.", "The formation energy is relative to hcp Zn, fcc In, α-Ga and trigonal Te.", "Our list of phases has no other structure of this formula, so none was compared.", "The gap in r²SCAN+rVV10 is typically 20 to 30% too narrow, by our tests.", "With spin–orbit coupling a gap in r²SCAN+rVV10 is usually too narrow, so it needn't be nearer the real one than the gap without."], "structure": {"cell": {"a": 6.135, "c": 11.895}, "sites": [["Zn", "2a", 0, 0, 0], ["In", "2b", 0, 0, 0.5], ["Ga", "2c", 0, 0.5, 0.25], ["Te", "8g", 0.227, 0.2507, 0.8619]], "relaxed_in": "r²SCAN+rVV10", "before_relaxation": {"source": "a calculated one from the Open Quantum Materials Database", "space_group": "I-4", "cell": {"a": 6.202, "c": 12.155}, "sites": [["Zn", "2a", 0, 0, 0], ["In", "2b", 0, 0, 0.5], ["Ga", "2c", 0, 0.5, 0.25], ["Te", "8g", 0.2256, 0.2522, 0.8618]]}}, "values": {"formation_energy_eV_per_atom": -0.456, "energy_above_hull_meV_per_atom": 4, "cohesive_energy_eV_per_atom": 2.94, "band_gap_eV": 1.48, "gap_is_direct": false, "least_direct_gap_eV": 1.5, "density_g_per_cm3": 5.64, "volume_Å3_per_atom": 31.98, "magnetic_order": "none", "formation_energy_with_spin_orbit_eV_per_atom": -0.449, "band_gap_with_spin_orbit_eV": 1.21, "least_direct_gap_with_spin_orbit_eV": 1.22, "dimensions_of_bonding": 3, "is_polar": false, "nearest_neighbours_Å": {"Ga–Te": 2.63, "Zn–Te": 2.65, "In–Te": 2.8}, "neighbours": {"Zn": "4 Te at 2.65 Å [ZnTe₄ tetrahedron, angles 103 to 113°]", "In": "4 Te at 2.80 Å [InTe₄ tetrahedron]", "Ga": "4 Te at 2.63 Å [GaTe₄ tetrahedron, angles 105 to 119°]", "Te": "1 Ga at 2.63 Å, 1 Zn at 2.65 Å and 1 In at 2.80 Å"}, "lowest_mixture_of_other_formulas": [{"formula": "ZnGa2Te4", "space_group": "I-4", "share_of_atoms": 0.5, "formation_energy_eV_per_atom": -0.447, "structure_is_from": "the Materials Project"}, {"formula": "ZnIn2Te4", "space_group": "I-4", "share_of_atoms": 0.5, "formation_energy_eV_per_atom": -0.473, "structure_is_from": "the Materials Project"}], "energy_above_that_mixture_meV_per_atom": 4}, "notes_on_the_results": {"notes": ["Through its 4 Te, Zn shares corners with 4 In and 4 Ga. Through its 4 Te, In shares corners with 4 Zn and 4 Ga. Through its 4 Te, Ga shares corners with 4 Zn and 4 In.", "No moments survive from a start with parallel spins.", "The band gap is indirect, from Γ to the zone-boundary point k = (0, 0, 1). The least direct gap lies at Γ. Here k is in the reciprocal axes of the conventional cell."]}, "run_times": {"relaxation_and_ground_state": ["The learned potential PET-MAD, first guess at the structure, which DFT may not use (7 atoms): 11 s on 4 vCPUs (Intel Xeon).", "r²SCAN+rVV10 single point, 3 runs (7 atoms): from 8 s (32 k-points) to 17 s (200 k-points) on 4 vCPUs (AMD EPYC), summing to 41 s.", "r²SCAN+rVV10 relaxation (7 atoms, 36 k-points, 5 steps): 20 s on 4 vCPUs (AMD EPYC).", "r²SCAN+rVV10 single point with band energies, 2 runs (7 atoms, 4×4×4 k-mesh): 14 s (bands at 27 k-points) and 24 s (bands at 62 k-points) on 4 vCPUs (AMD EPYC).", "r²SCAN+rVV10+SOC single point with band energies, 2 runs (7 atoms, 32 k-points): 9 s (bands at 8 k-points) and 15 s (with a search for the band edges over many further k-points) on 16 vCPUs (AMD EPYC).", "Together these used 14 vCPU-minutes."]}}